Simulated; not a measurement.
{"formula": "La2ZrN2S2", "space_group": "I4/mmm", "property": "relaxed structure and formation energy", "method": {"name": "r²SCAN", "program": "dft", "known_error": "On compounds other than oxides and halides in our tests, it missed measured formation enthalpies by 0.06 eV per atom and volumes by 1.6% on average. Its competing phases and elements may have used any of our builds. Put on one zero, their energies agreed within 0.13 meV per atom in nine of ten, but about one magnetic run in fifty ended in another state."}, "notes": ["A learned potential took the relaxation's first steps, and DFT finished it. No distortion of lower symmetry was looked for, except any that an order of spins or orbitals brings, so the crystal may be unstable against one.", "The hull is built from a list of measured and predicted phases of these elements, in the same method. Most of those were relaxed by a learned potential and then loosely by DFT, which in a few left the potential's cell as it was.", "In our tests the cohesive energies of 22 transition metals missed by 0.4 eV per atom on average, and a compound carries its elements' errors in proportion.", "Our list of phases has no other structure of this formula, so none was compared."], "structure": {"cell": {"a": 4.272, "c": 14.745}, "sites": [["La", "4e", 0, 0, 0.3808], ["Zr", "2a", 0, 0, 0], ["N", "4c", 0, 0.5, 0], ["S", "4e", 0, 0, 0.1778]], "relaxed_in": "r²SCAN", "before_relaxation": {"source": "a calculated one from the Alexandria database", "space_group": "I4/mmm", "cell": {"a": 4.294, "c": 14.71}, "sites": [["La", "4e", 0, 0, 0.3808], ["Zr", "2a", 0, 0, 0], ["N", "4c", 0, 0.5, 0], ["S", "4e", 0, 0, 0.1786]]}}, "values": {"formation_energy_eV_per_atom": -2.136, "energy_above_hull_meV_per_atom": 29, "cohesive_energy_eV_per_atom": 6.28, "band_gap_eV": 1.03, "gap_is_direct": true, "least_direct_gap_eV": 1.03, "density_g_per_cm3": 5.69, "volume_Å3_per_atom": 19.22, "magnetic_order": "none", "dimensions_of_bonding": 3, "is_polar": false, "nearest_neighbours_Å": {"Zr–N": 2.14, "Zr–S": 2.62, "La–N": 2.77}, "neighbours": {"La": "4 N at 2.77 Å and 5 S (1 at 2.99 and 4 at 3.14 Å)", "Zr": "4 N at 2.14 Å and 2 S at 2.62 Å [ZrN₄S₂ octahedron]", "N": "2 Zr at 2.14 Å (180° apart) and 4 La at 2.77 Å", "S": "1 Zr at 2.62 Å and 5 La (1 at 2.99 and 4 at 3.14 Å)"}, "shortest_distances_of_other_pairs_Å": {"La–Zr": 3.49, "La–La": 3.52}, "lowest_mixture_of_other_formulas": [{"formula": "La3NS3", "space_group": "Pnma", "share_of_atoms": 0.667, "formation_energy_eV_per_atom": -2.343, "structure_is_from": "the Materials Project"}, {"formula": "Zr3N4", "space_group": "Pnma", "share_of_atoms": 0.333, "formation_energy_eV_per_atom": -1.806, "structure_is_from": "the Materials Project"}], "energy_above_that_mixture_meV_per_atom": 29}, "notes_on_the_results": {"notes": ["Through its 4 N and 5 S, La shares faces with 5 La and 4 Zr, edges with 4 La, and corners with 8 La and 1 Zr. Through its 4 N and 2 S, Zr shares faces with 8 La, and corners with 2 La and 4 Zr (Zr–N–Zr 180°).", "The formation energy is relative to double hcp La, ω-Zr (lower in r²SCAN than its usual form), N₂ molecules and orthorhombic S₈.", "No moments survive from a start with parallel spins.", "The band gap is direct, at Γ.", "At its size, the gap in r²SCAN is typically 20 to 40% too narrow, by our tests, and can be under half the real one."]}, "run_times": {"relaxation_and_ground_state": ["The learned potential PET-MAD, first guess at the structure, which DFT may not use (7 atoms): 9 s on 4 vCPUs (AMD EPYC).", "r²SCAN single point, 2 runs (7 atoms): 7 s (64 k-points, spin-polarised) and 9 s (288 k-points) on 4 vCPUs (AMD EPYC).", "r²SCAN relaxation (7 atoms, 64 k-points, 5 steps): 9 s on 4 vCPUs (AMD EPYC).", "r²SCAN single point with band energies, 2 runs (7 atoms, 64 k-points): 8 s (bands at 54 k-points) and 8 s (bands at 3 k-points) on 4 vCPUs (AMD EPYC).", "Together these used 3.3 vCPU-minutes."]}}